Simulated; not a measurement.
{"formula": "PaSeBr", "space_group": "Pmmn", "property": "one free layer's structure and bands, and the energy to peel it off the crystal", "method": {"name": "r²SCAN+rVV10", "program": "dft", "known_error": "Layers with moments or a Hubbard U are all but untested against measurement, and in our tests of r²SCAN+rVV10 on others its exfoliation energies lay within the wide scatter of measurements for three crystals and 35% under the one measurement for a fourth, and of gapless layers only graphene has been compared, whose work function it put 0.3 eV too low."}, "notes": ["The layer's values leave out spin–orbit coupling.", "The free layer keeps the order of spins that it has within the crystal, and no other was tried.", "Without a Hubbard U, r²SCAN can turn an insulating oxide or halide with moments into a metal, so the real layer may have a gap.", "With f moments and little or no gap, the free layer can settle with other f orbitals filled than the crystal has, which isn't checked directly, and which probably made an exfoliation energy about 75% too large in one test.", "The crystal's spins or orbitals distort it. The bulk structure given here averages that out, but the layer keeps it, and its strain and contacts are counted from the distorted crystal.", "The shortest contact between the crystal's layers is Br–Br.", "The layer was relaxed with about 14 Å of vacuum between its images, keeping its symmetry, and wasn't tested for distortions or unstable vibrations. Its cell is converged to about 0.3% by its stress, with any steps made between relaxations in fixed cells.", "The space group and the ground state are the bulk crystal's, as are the sizes of the errors in the later notes, though their warnings about the method hold for the layer too.", "The remaining notes are on the crystal's structure and ground state.", "Few compounds of Pa have been made, so a missing competing phase is likelier than usual.", "A partly filled 5f shell has several states in r²SCAN, and a calculation can end in one that is up to 0.1 eV per atom above the lowest, with another gap and another ranking of the magnetic orders.", "r²SCAN puts the filled 5f levels of protactinium too high and the empty ones too low, which can close a gap.", "Without a U, r²SCAN+rVV10 can turn an insulating oxide or halide with moments into a metal.", "r²SCAN+rVV10 can give a metal moments that are too large, or that the real one lacks, and can choose the wrong order."], "caution": "The crystal's structure or ground state is in some doubt; see the notes after the results.", "structure": {"free_layer": {"layer_group_in_its_standard_setting": "p2_1/m11", "cell": {"a": 3.79, "b": 11.303, "gamma": 90.0}, "columns": ["element", "x", "y", "height_Å", "moment_within_its_sphere_μB"], "atoms": [["Pa", 0.25, 0.3819, -1.096, 1.03], ["Pa", 0.25, 0.8819, -1.096, -1.03], ["Pa", 0.75, 0.1181, 1.096, -1.03], ["Pa", 0.75, 0.6181, 1.096, 1.03], ["Se", 0.25, 0.1319, -1.12, 0.01], ["Se", 0.25, 0.6319, -1.12, -0.01], ["Se", 0.75, 0.3681, 1.12, -0.01], ["Se", 0.75, 0.8681, 1.12, 0.01], ["Br", 0.75, 0.3829, -3.274, -0.01], ["Br", 0.75, 0.8829, -3.274, 0.01], ["Br", 0.25, 0.1171, 3.274, 0.01], ["Br", 0.25, 0.6171, 3.274, -0.01]], "relaxed_in": "r²SCAN+rVV10"}, "bulk_crystal": {"origin_choice": 2, "cell": {"a": 3.802, "b": 5.659, "c": 8.33}, "sites": [["Pa", "2a", 0.25, 0.25, 0.13], ["Se", "2b", 0.25, 0.75, 0.1355], ["Br", "2b", 0.25, 0.75, 0.6097]], "relaxed_in": "r²SCAN+rVV10", "starting_structure": "a calculated one from the Alexandria database"}}, "values": {"exfoliation_energy_meV_per_Å2": 16.6, "exfoliation_energy_meV_per_atom": 60, "layer_band_gap_eV": 0.0, "layer_states_at_fermi_level_per_eV_per_atom": 0.44, "layer_work_function_eV": 4.57, "layer_magnetic_order": "antiferromagnetic", "layer_thickness_between_outermost_nuclei_Å": 6.55, "layer_strain_when_freed_percent": {"least": -0.3, "greatest": -0.1}, "layer_spacing_in_the_crystal_Å": 8.33, "shortest_contact_between_layers_Å": 3.87}, "ground_state": {"method": "r²SCAN+rVV10", "program": "dft", "energy_above_hull_meV_per_atom": 96, "magnetic_order": "antiferromagnetic"}, "notes_on_the_results": {"notes": ["The cell given is the layer's magnetic one, with 2 times the area of its chemical cell.", "The remaining notes are on the crystal's structure and ground state.", "The crystal's relaxation began in space group P2_1/m with 6 atoms in the primitive cell, and ended within 0.03 Å of the higher symmetry of space group Pmmn.", "The ground state's moments on protactinium are the spins alone, without the orbital moments that spin–orbit coupling brings. The real moments on protactinium, and their order, may be quite different, or they may vanish.", "In its magnetic order, a distortion strains the crystal by up to 1.1% and shifts atoms by up to 0.06 Å, which is averaged out in the structure that is given."]}, "run_times": {"this_property": ["r²SCAN+rVV10 single point, 5 runs (12 atoms, spin-polarised): from 31 s (75 k-points, cell with vacuum) to 1.9 min (600 k-points) on 16 vCPUs, summing to 4.8 min.", "r²SCAN+rVV10 relaxation in a fixed cell, 4 runs (12 atoms, 75 k-points, spin-polarised, cell with vacuum): from 42 s to 83 s (both of those: 4 steps) on 16 vCPUs (Intel Xeon), summing to 4.1 min.", "r²SCAN+rVV10 single point with band energies (12 atoms, 75 k-points, bands at 91 k-points, spin-polarised, cell with vacuum): 86 s on 16 vCPUs (Intel Xeon).", "Together these used 2.7 vCPU-hours."]}}